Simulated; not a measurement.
{"formula": "RbK2YF6", "space_group": "P2_1/c", "property": "spin–orbit splittings at the band edges", "method": {"name": "r²SCAN with spin–orbit coupling", "program": "dft", "known_error": "In our tests on 11 semiconductors with no atom heavier than tellurium, r²SCAN's split-off energies were typically 5% under the measured ones (in Carrier and Wei, arXiv:cond-mat/0403409), while its gaps are usually too narrow, and its spin splittings have had only one test against measurement (Sakano et al., arXiv:1205.3005)."}, "notes": ["The bands, and so the gap, were made self-consistent with spin–orbit coupling, with no atom moved.", "The crystal has an inversion, which with time reversal keeps every level twofold, so no band's spins are split.", "Coordinates of k are in the reciprocal axes of the conventional cell.", "The remaining notes are on the crystal's structure and ground state.", "The gap of a halide in r²SCAN is typically 25 to 35% too narrow, by our tests."], "values": {"r²SCAN_gap_without_the_coupling_eV": 7.16, "r²SCAN_gap_with_the_coupling_eV": 7.16, "valence_top_at": "zone-boundary point k = (0.5, 0, 0)", "conduction_bottom_at": "Γ", "valence_spin_splitting_meV": 0, "valence_spin_splitting_coefficient_α_eV_Å": 0, "conduction_spin_splitting_meV": 0, "conduction_spin_splitting_coefficient_α_eV_Å": 0}, "structure": {"cell": {"a": 6.371, "b": 6.747, "c": 10.907, "beta": 123.69}, "sites": [["Rb", "2a", 0, 0, 0], ["K", "4e", 0.217, 0.0478, 0.7311], ["Y", "2d", 0.5, 0, 0.5], ["F", "4e", 0.1763, 0.1608, 0.464], ["F", "4e", 0.2471, 0.7442, 0.4036], ["F", "4e", 0.4105, 0.0918, 0.2846]], "relaxed_in": "r²SCAN", "starting_structure": "a calculated one from the Alexandria database"}, "ground_state": {"method": "r²SCAN", "program": "dft", "energy_above_hull_meV_per_atom": 28, "magnetic_order": "none"}, "notes_on_the_results": {"notes": ["Without the coupling, neither edge is a threefold level that lies clear of the other bands, so no split-off energy is given."]}, "run_times": {"this_property": ["r²SCAN+SOC single point with band energies (20 atoms, 24 k-points, with a search for the band edges over many further k-points): 19 s on 16 vCPUs (Intel Xeon)."]}}